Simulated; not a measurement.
{"material": "amorphous SiO₂/largely crystalline HfO₂ with an oxide layer of 75% Mo and 25% Te", "family": "dipole layers between amorphous silica and largely crystalline hafnia", "design": {"dopant": "Te", "codopant": "Mo", "share": 75}, "added_cations_1e14_per_cm2": {"Mo": 5.44, "Te": 1.81}, "method": "Learned potentials made this structure. NEP89 quenched the two films, and PET-MAD relaxed them, and then, with every mass set to 25 u, melted the middle of the stack at 5000 K, held it at 3200 K for 4.5 ps, cooled it to 1400 K in 9 ps and then to 100 K, and relaxed it. r²SCAN at 500 eV (PAW, Γ point, dipole correction) then relaxed it for up to 12 steps, towards 0.12 eV/Å. Atoms tagged 0 stayed where the potentials put them, and those tagged 2 moved as one body. The undoped stacks' and crystalline oxides' values were calculated beforehand in the DFT code, with the same PAW files. A threshold shift is the vacuum step of a blank, which is the same stack with a layer of HfO₂, less this stack's.", "check_against_measurements": "This method missed its check: for six elements, differences between mean shifts were 0.32 V off, where 0.25 was allowed and predicting no change gives 0.44. That supports a large change's direction, and not its size. The other quantities are unchecked. No measured shift was compared for Mo. No measured shift was compared for Te.", "limits": "There is no silicon channel, gate metal or fixed charge, and the layer was put at the interface by hand. The potentials have no explicit long-range electrostatics. PET-MAD's energies favour large dipoles more than r²SCAN's do, so it probably exaggerates differences between layers. The slab's free faces can set its gap. The melt's height is fixed by an assumed volume for each oxide, which the added thickness mostly repeats.", "note": "This is one small glass. Its step scatters from glass to glass by 0.6 to 1.2 V, depending on the layer, so only the mean of many is a prediction. A state's shares are as the DFT code divides it among the atoms, and another division would give other shares.", "zero_of_the_shifts": "The blank only adds HfO₂ to HfO₂, which should shift nothing, yet its vacuum step lies 0.26 ± 0.05 V from that of the stack with no layer, for an unknown cause. So the zero of these shifts is unsure by about that much, and those from the blank were mostly more negative than the measured ones.", "threshold_shift_of_all_cells_V": {"mean": -0.479, "standard_error": 0.072, "cells": 123, "mean_from_the_stack_with_no_layer": -0.195}, "r2SCAN": {"vacuum_step_hafnia_less_silica_eV": -2.286, "slab_gap_eV": 2.094, "highest_filled_state_shares": {"Si": 0.04, "O": 0.76, "Hf": 0.0, "Mo": 0.0, "Te": 0.19}, "lowest_empty_state_shares": {"Si": 0.0, "O": 0.36, "Hf": 0.06, "Mo": 0.58, "Te": 0.0}, "threshold_shift_V": 0.264, "largest_force_left_eV_per_angstrom": 0.083, "dopants": {"Mo": {"effective_coordination_number": 3.98, "oxygen_bond_angstrom": 1.785, "share_of_its_oxygens_on_Si": 0.19, "share_of_its_oxygens_on_Hf": 0.54}, "Te": {"effective_coordination_number": 3.34, "oxygen_bond_angstrom": 1.933, "share_of_its_oxygens_on_Si": 0.57, "share_of_its_oxygens_on_Hf": 0.43}}, "Si_O_Si_bridges": 43, "oxygens_on_one_Si": 10, "O_O_bonds": 0}, "structure_from_the_learned_potentials": {"cell_angstrom": [10.5, 10.5, 31.0], "elements": "Si O Si O Si O Si Si O O O Si O Si O O O Si O O O O Si O Si O O O O Si O O O O O O Si Si Si Si Si O O O O O Si O O O O O O O O O Si O O O Si Si O O O Si O Si O O Si Si O O Hf Hf O O Hf O Hf O O O O Hf Hf O Hf O Hf O O Hf O O O O O Hf O Hf O O O O Hf O O O O Hf O O Hf O O Hf Hf O O Hf O Hf Hf O Hf O O O Hf O O O Hf O O O O O O Hf Hf O O O O O Mo O O O Te O O O O O O Mo O Mo Mo O O Mo O O O Te O O O Mo", "tags": "010100001111110111111101100110010010111010000111100000100001010011010010121221122121122112221112211121211111221211112211122212121221221222121222111111111111111111111111111111", "positions_angstrom": [[3.743, 9.258, 7.469], [4.934, 1.403, 13.517], [0.996, 9.025, 6.628], [1.898, 0.032, 19.411], [5.669, 6.847, 7.635], [3.729, 0.395, 7.683], [1.188, 6.043, 6.308], [9.689, 3.949, 6.077], [8.522, 8.801, 12.406], [2.424, 0.859, 12.766], [3.305, 3.371, 12.759], [8.714, 1.218, 9.491], [1.29, 7.549, 10.385], [3.451, 4.761, 11.975], [6.398, 7.084, 9.06], [9.678, 5.021, 14.667], [2.86, 2.22, 15.017], [9.629, 3.536, 14.068], [0.179, 4.461, 10.073], [8.788, 10.385, 10.38], [0.29, 2.619, 14.768], [4.221, 4.451, 10.589], [3.985, 4.706, 6.43], [7.557, 0.728, 12.581], [3.392, 1.939, 13.506], [5.349, 4.508, 5.504], [6.988, 3.467, 7.338], [8.943, 2.509, 10.446], [1.006, 2.111, 10.953], [10.188, 5.199, 8.743], [9.614, 4.097, 7.704], [10.317, 0.272, 12.429], [8.946, 6.193, 9.027], [3.477, 3.138, 6.668], [1.989, 5.434, 11.777], [4.702, 2.614, 8.75], [1.547, 2.848, 15.733], [8.612, 7.191, 12.525], [5.414, 3.518, 9.962], [4.295, 1.884, 7.365], [10.312, 3.2, 11.01], [2.595, 9.152, 6.32], [4.532, 5.652, 7.68], [8.241, 4.316, 5.372], [0.747, 9.041, 8.238], [5.939, 2.41, 11.033], [1.208, 6.86, 11.849], [7.713, 6.476, 11.35], [10.17, 6.751, 12.295], [8.18, 1.117, 6.333], [0.695, 7.567, 5.961], [9.844, 1.242, 8.343], [0.072, 10.287, 6.14], [0.232, 5.026, 5.491], [1.666, 10.107, 10.546], [2.716, 5.594, 5.905], [6.854, 4.629, 6.186], [5.634, 1.477, 6.553], [7.288, 1.22, 8.744], [10.032, 3.69, 12.495], [9.772, 1.103, 6.691], [8.8, 10.314, 12.002], [5.046, 8.304, 7.133], [3.22, 8.6, 8.862], [6.679, 4.59, 9.741], [7.452, 6.054, 9.798], [6.85, 6.189, 6.696], [1.729, 8.844, 9.528], [0.929, 5.877, 7.919], [10.278, 2.436, 5.893], [1.23, 0.676, 11.689], [7.044, 1.832, 7.248], [7.566, 7.126, 16.864], [3.029, 2.976, 23.616], [1.685, 4.36, 18.308], [1.78, 6.468, 25.202], [5.883, 4.723, 25.626], [0.269, 6.49, 20.998], [5.692, 0.777, 20.366], [0.633, 4.719, 25.628], [1.78, 2.97, 25.202], [1.924, 2.863, 19.668], [8.278, 2.97, 23.616], [8.882, 1.986, 17.303], [3.629, 0.264, 17.313], [9.692, 8.218, 24.098], [7.03, 2.971, 25.202], [4.199, 7.035, 20.816], [3.303, 2.92, 21.346], [0.636, 8.219, 25.622], [4.442, 8.222, 24.098], [5.557, 9.972, 23.812], [4.067, 4.792, 21.892], [7.344, 8.109, 18.653], [10.423, 4.18, 19.197], [0.635, 1.221, 25.625], [8.277, 6.474, 23.615], [9.655, 1.311, 22.046], [10.029, 9.836, 20.127], [8.592, 3.755, 18.389], [3.076, 4.724, 25.574], [8.51, 6.28, 21.361], [0.306, 6.467, 23.812], [6.703, 3.463, 17.361], [8.147, 9.682, 17.613], [1.832, 8.402, 21.22], [8.516, 10.192, 21.512], [6.881, 5.006, 22.156], [0.308, 2.971, 23.812], [3.027, 9.97, 23.614], [4.266, 9.638, 20.494], [9.693, 4.719, 24.099], [1.615, 4.248, 21.717], [8.783, 2.47, 20.066], [0.161, 2.927, 20.984], [3.643, 7.435, 15.396], [8.327, 1.224, 25.574], [1.779, 9.969, 25.199], [2.563, 10.332, 21.516], [9.12, 5.128, 17.088], [4.916, 4.875, 15.746], [9.693, 1.221, 24.098], [5.885, 1.221, 25.627], [7.029, 6.471, 25.201], [7.571, 3.156, 21.579], [3.077, 8.221, 25.572], [5.656, 5.383, 20.607], [3.077, 1.222, 25.567], [7.627, 4.762, 19.852], [8.324, 4.722, 25.57], [4.442, 4.722, 24.099], [9.419, 4.401, 21.921], [8.328, 8.221, 25.574], [8.277, 9.972, 23.617], [2.266, 6.112, 21.443], [5.556, 2.971, 23.814], [3.028, 6.471, 23.615], [5.886, 8.224, 25.625], [5.16, 5.504, 18.563], [0.304, 9.97, 23.812], [9.063, 7.324, 19.472], [4.445, 1.221, 24.096], [7.031, 9.971, 25.203], [5.556, 6.473, 23.811], [10.143, 7.489, 15.903], [6.812, 7.072, 20.48], [6.262, 1.115, 18.455], [4.815, 8.695, 13.285], [8.876, 6.411, 15.738], [5.375, 8.3, 18.344], [7.122, 9.737, 20.132], [7.003, 1.159, 21.823], [6.593, 2.334, 12.934], [2.063, 7.759, 12.927], [6.827, 0.777, 15.663], [4.213, 1.122, 22.026], [8.068, 6.855, 14.016], [0.989, 8.027, 18.534], [4.288, 5.845, 12.885], [0.176, 8.154, 20.002], [3.624, 3.267, 17.741], [7.528, 0.815, 17.197], [2.684, 1.212, 18.335], [5.636, 3.107, 20.685], [2.468, 5.744, 19.449], [5.108, 4.232, 17.292], [1.629, 4.357, 16.306], [3.918, 1.616, 19.675], [8.202, 2.828, 14.193], [3.802, 8.155, 19.287], [1.388, 1.992, 17.178], [1.68, 1.558, 21.711], [9.168, 8.25, 21.993], [3.753, 7.462, 13.709]]}, "structure_after_r2SCAN": {"cell_angstrom": [10.5, 10.5, 31.0], "elements": "Si O Si O Si O Si Si O O O Si O Si O O O Si O O O O Si O Si O O O O Si O O O O O O Si Si Si Si Si O O O O O Si O O O O O O O O O Si O O O Si Si O O O Si O Si O O Si Si O O Hf Hf O O Hf O Hf O O O O Hf Hf O Hf O Hf O O Hf O O O O O Hf O Hf O O O O Hf O O O O Hf O O Hf O O Hf Hf O O Hf O Hf Hf O Hf O O O Hf O O O Hf O O O O O O Hf Hf O O O O O Mo O O O Te O O O O O O Mo O Mo Mo O O Mo O O O Te O O O Mo", "tags": "010100001111110111111101100110010010111010000111100000100001010011010010121221122121122112221112211121211111221211112211122212121221221222121222111111111111111111111111111111", "positions_angstrom": [[3.743, 9.258, 7.469], [4.969, 1.174, 13.313], [0.996, 9.025, 6.628], [2.248, -0.376, 19.207], [5.669, 6.847, 7.635], [3.729, 0.395, 7.683], [1.188, 6.043, 6.308], [9.689, 3.949, 6.077], [8.609, 8.706, 12.413], [2.407, 0.749, 12.681], [3.36, 3.223, 12.692], [8.713, 1.161, 9.482], [1.334, 7.405, 10.321], [3.487, 4.653, 11.976], [6.398, 7.084, 9.06], [9.87, 4.778, 14.555], [3.015, 1.979, 14.918], [9.794, 3.278, 13.966], [0.182, 4.408, 10.042], [8.786, 10.289, 10.321], [0.401, 2.353, 14.742], [4.282, 4.428, 10.596], [3.985, 4.706, 6.43], [7.516, 0.584, 12.469], [3.456, 1.761, 13.374], [5.349, 4.508, 5.504], [6.988, 3.467, 7.338], [8.966, 2.423, 10.476], [1.057, 1.976, 10.762], [10.188, 5.199, 8.743], [9.614, 4.097, 7.704], [10.295, 0.259, 12.367], [8.946, 6.193, 9.027], [3.477, 3.138, 6.668], [2.026, 5.306, 11.748], [4.702, 2.614, 8.75], [1.706, 2.581, 15.639], [8.682, 7.092, 12.494], [5.457, 3.504, 9.945], [4.295, 1.884, 7.365], [10.39, 3.089, 10.921], [2.595, 9.152, 6.32], [4.532, 5.652, 7.68], [8.241, 4.316, 5.372], [0.747, 9.041, 8.238], [6.017, 2.395, 11.007], [1.262, 6.739, 11.798], [7.724, 6.437, 11.341], [10.22, 6.628, 12.223], [8.18, 1.117, 6.333], [0.695, 7.567, 5.961], [9.844, 1.242, 8.343], [0.072, 10.287, 6.14], [0.232, 5.026, 5.491], [1.627, 9.952, 10.56], [2.716, 5.594, 5.905], [6.854, 4.629, 6.186], [5.634, 1.477, 6.553], [7.288, 1.22, 8.744], [10.297, 3.497, 12.449], [9.772, 1.103, 6.691], [8.807, 10.217, 11.946], [5.046, 8.304, 7.133], [3.22, 8.6, 8.862], [6.708, 4.576, 9.703], [7.455, 6.046, 9.783], [6.85, 6.189, 6.696], [1.724, 8.745, 9.508], [0.929, 5.877, 7.919], [10.278, 2.436, 5.893], [1.215, 0.592, 11.608], [7.044, 1.832, 7.248], [7.711, 6.651, 16.788], [3.349, 2.521, 23.437], [1.964, 3.981, 18.167], [2.1, 6.013, 25.024], [6.203, 4.267, 25.448], [0.551, 6.045, 20.836], [5.988, 0.34, 20.188], [0.953, 4.264, 25.45], [2.1, 2.515, 25.024], [2.247, 2.471, 19.53], [8.598, 2.514, 23.438], [9.129, 1.567, 17.119], [3.878, 0.026, 17.034], [10.012, 7.763, 23.92], [7.35, 2.516, 25.024], [4.495, 6.632, 20.715], [3.621, 2.487, 21.173], [0.956, 7.764, 25.444], [4.762, 7.767, 23.919], [5.877, 9.517, 23.634], [4.375, 4.348, 21.74], [7.608, 7.686, 18.519], [10.706, 3.739, 19.049], [0.955, 0.766, 25.447], [8.597, 6.018, 23.437], [9.966, 0.859, 21.872], [10.323, 9.412, 19.925], [8.875, 3.341, 18.207], [3.396, 4.269, 25.396], [8.83, 5.83, 21.184], [0.626, 6.012, 23.634], [6.958, 3.111, 17.202], [8.388, 9.232, 17.41], [2.103, 7.972, 21.044], [8.822, 9.762, 21.328], [7.195, 4.554, 22.009], [0.628, 2.516, 23.634], [3.346, 9.515, 23.436], [4.549, 9.212, 20.319], [10.013, 4.263, 23.921], [1.919, 3.812, 21.585], [9.076, 2.026, 19.899], [0.468, 2.498, 20.81], [3.536, 7.198, 15.456], [8.647, 0.769, 25.395], [2.099, 9.514, 25.021], [2.844, 9.894, 21.331], [9.376, 4.76, 16.976], [5.201, 4.64, 15.628], [10.013, 0.766, 23.92], [6.204, 0.765, 25.449], [7.348, 6.016, 25.023], [7.871, 2.706, 21.409], [3.397, 7.766, 25.394], [5.96, 4.966, 20.485], [3.397, 0.767, 25.389], [7.932, 4.333, 19.711], [8.644, 4.267, 25.392], [4.762, 4.267, 23.92], [9.728, 3.948, 21.758], [8.648, 7.766, 25.396], [8.597, 9.517, 23.438], [2.539, 5.675, 21.31], [5.876, 2.516, 23.635], [3.347, 6.016, 23.437], [6.205, 7.768, 25.447], [5.466, 5.17, 18.453], [0.624, 9.514, 23.634], [9.354, 6.873, 19.286], [4.765, 0.766, 23.918], [7.351, 9.516, 25.025], [5.876, 6.018, 23.633], [10.297, 7.212, 15.869], [7.118, 6.652, 20.376], [6.56, 0.696, 18.282], [4.848, 8.528, 13.474], [9.074, 6.097, 15.643], [5.64, 7.914, 18.206], [7.418, 9.306, 19.967], [7.302, 0.713, 21.651], [6.606, 2.187, 12.876], [2.108, 7.642, 12.879], [7.077, 0.385, 15.477], [4.51, 0.68, 21.842], [8.219, 6.665, 13.989], [1.287, 7.573, 18.378], [4.287, 5.703, 12.95], [0.451, 7.717, 19.831], [3.898, 2.98, 17.587], [7.796, 0.379, 17.004], [2.975, 0.878, 18.163], [5.939, 2.678, 20.532], [2.784, 5.332, 19.338], [5.393, 3.934, 17.146], [1.824, 4.097, 16.187], [4.252, 1.231, 19.47], [8.349, 2.619, 14.014], [4.088, 7.701, 19.159], [1.621, 1.75, 17.106], [1.985, 1.12, 21.534], [9.496, 7.821, 21.809], [3.737, 7.305, 13.777]]}, "run_times": ["melt and quench of 2 cells with the learned potential PET-MAD, 64 runs (174 atoms): 2,649 to 7,517 s each on 4 vCPUs (AMD EPYC, Intel Xeon).", "r²SCAN relaxation, 128 runs (174 atoms): 119 to 996 s each on 16 vCPUs (AMD EPYC, Intel Xeon).", "HSE06 single point, 4 runs (174 atoms): 611 to 1,104 s each on 16 vCPUs (AMD EPYC, Intel Xeon)."]}